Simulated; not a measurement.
{"formula": "SrFe2(PO4)2", "space_group": "P2_1/c", "property": "altermagnetism and spin splitting", "method": {"name": "r²SCAN+U (U = 2.5 eV on Fe)", "program": "dft", "known_error": "Its classing of a given order agreed with a second analysis for all 137 antiferromagnets in our tests, and r²SCAN overstated the largest splitting by 40% in the one metal that we set against photoemission (Yang et al., arXiv:2405.12575)."}, "notes": ["These values belong to the calculated collinear order, which may well not be the real one, and another order would have others.", "In the calculated order, spins are parallel out to 3.20 Å, and opposed in all of the Fe1–Fe2 pairs at 4.05 Å and in none of the Fe1–Fe1 pairs at 4.59 Å. An element's sites are numbered as they come in the structure. The real crystal's pattern can be another.", "A mean splitting is over a k-mesh with points where symmetry allows no splitting, which in our tests made it typically 5% too low, and can hide most of a small one.", "The remaining notes are on the crystal's structure and ground state.", "In our tests on oxides, the gap in r²SCAN with a U missed measured ones by 0.5 eV on average, and was about as often too wide as too narrow.", "r²SCAN+U can choose the wrong magnetic order, or give one to a crystal that really has none."], "caution": "Some of these results are doubtful; see the notes after them.", "structure": {"cell": {"a": 9.387, "b": 6.874, "c": 10.552, "beta": 109.57}, "sites": [["Sr", "4e", 0.1963, 0.1207, 0.4836], ["Fe", "4e", 0.2145, 0.6061, 0.665], ["Fe", "4e", 0.4187, 0.651, 0.3826], ["P", "4e", 0.0758, 0.6463, 0.3782], ["P", "4e", 0.4648, 0.1709, 0.3295], ["O", "4e", 0.0503, 0.684, 0.9623], ["O", "4e", 0.0722, 0.0826, 0.2274], ["O", "4e", 0.1532, 0.0159, 0.9797], ["O", "4e", 0.1919, 0.6956, 0.3059], ["O", "4e", 0.3634, 0.6536, 0.1412], ["O", "4e", 0.3904, 0.5131, 0.8621], ["O", "4e", 0.3935, 0.2062, 0.1768], ["O", "4e", 0.4347, 0.1584, 0.9142]], "relaxed_in": "r²SCAN+U (U = 2.5 eV on Fe)", "starting_structure": "a calculated one from the Materials Project"}, "values": {"is_altermagnet": true, "largest_spin_moment_within_a_sphere_μB": 3.43, "wave_type": "d", "mean_splitting_in_the_top_1_eV_of_filled_states_eV": 0.002, "mean_splitting_in_the_bottom_1_eV_of_empty_states_eV": 0.005, "largest_splitting_in_those_filled_states_eV": 0.046, "is_clearly_below_other_sorts_of_order": false, "best_other_order_less_best_altermagnet_meV_per_magnetic_atom": 0.3}, "ground_state": {"method": "r²SCAN+U", "program": "dft", "energy_above_hull_meV_per_atom": 0, "magnetic_order": "antiferromagnetic"}, "notes_on_the_results": {"notes": ["It is an altermagnet, of d-wave type. No translation or inversion takes one spin's atoms to the other's, but a twofold screw rotation does. So the two spins' bands are split, with a sign that changes across two surfaces through Γ. Of the orders that were searched, the best that isn't an altermagnet lies within 0.5 meV per Fe of it, which is too close to rank. That compares the best order of each sort on the structure and k-points of the search's rougher runs, and so leaves out what each gains by relaxing. An order that alternates from cell to cell is no altermagnet. For each of the 7 distinct ways to double the cell, the one that is most like this order was also run, with no atom moved from this order's own relaxed structure. The lowest of those, which alternates across the (100) planes, lies 0.5 meV per Fe higher. The energy that is given for the best other order counts the lowest of the doubled cells too.", "The splittings leave out spin–orbit coupling, and are between each band and the same band of the other spin at its k-point. The largest splitting found in the top 1 eV of the filled states is 0.046 eV, between −1.04 and −1.00 eV from the valence top, at a point near k = (0.2, 0.17, −0.37). Bands are paired in order of energy, which understates a splitting where they cross. Here k is in the reciprocal axes of the conventional cell."]}, "run_times": {"this_property": ["r²SCAN+U single point, 8 runs (spin-polarised): from 77 s (52 atoms, 64 k-points) to 5.6 min (104 atoms, 32 k-points) on 16 vCPUs (AMD EPYC), summing to 29 min."]}}